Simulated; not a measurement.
{"property": "XPS core-level shifts at a defect", "host": "α-quartz SiO₂", "formula": "SiO2", "space_group": "P3_221", "defect": "Al on a site of Si next to C on a site of Si", "symbol": "Al_Si–C_Si(-1)", "charge": -1, "series": ["Core-level shifts of Al in α-quartz SiO₂", "Core-level shifts of C in α-quartz SiO₂", "Core-level shifts of the host's atoms around a guest on a site of Si next to C on a site of Si in α-quartz SiO₂"], "method": "Every value is calculated by DFT, and not measured, in the plane-wave PAW program VASP 6.6.1. The cell has 144 sites, on a lattice from r²SCAN in our DFT code, with one mean-value k-point, a cutoff of 410 eV and the PAW files Al_GW, C, O and Si_GW. The start is the lowest state of this charge in an earlier search of many sites, shapes and spins, in r²SCAN and HSE06. Its relaxation is in the meta-GGA r²SCAN, as a closed shell. That state's bonds, charges and core levels are used to choose at most three atoms, within 5.5 Å of the defect. On that structure, r²SCAN, the screened hybrid HSE06 and the GGA PBEsol give each one's binding energy as the difference of two total energies (ΔSCF), without and with a whole core hole. Its electron leaves the cell, the valence electrons relax, and the atoms and the other core electrons are held. The hole has no spin, and there is no spin–orbit coupling. Such an energy holds a constant of the PAW file, so only its shift is given, from a reference in the same supercell. Our own code aligns each cell with the perfect one by its far atoms' core levels, and takes out the potential of a charged defect's images, as Kumagai and Oba's point charges (Phys. Rev. B 89, 195205) in the crystal's calculated static permittivity. Bader charges are from critic2, with the smooth valence density summed in the whole density's basins, so they can differ from all-electron ones. The warm-ups start from neutral atoms' density, which in a charged cell draws a harmless warning from VASP's mixer (BRMIX).", "definitions": "A positive shift is to a higher binding energy. It's that between two peaks of one sample, with one Fermi level, in the limit of few defects. A defect that moves the Fermi level also moves all the peaks together, which isn't counted. A charged defect's own potential is counted, with no screening by free carriers or by a nearby defect of the other sign. The initial-state part is from the Kohn–Sham core level in the ground state, and the screening part is the rest, which is negative where the electrons screen the hole better than at the reference. The final state is the one that an SCF with a closed shell reached, and there are no satellites, widths or intensities. Few atoms lie beside a dilute defect, so a shift doesn't show that its peak could be seen. A small v is a vacancy.", "lab_check": "This method missed its lab check, whose mark was a mean miss of 25%. On 36 shifts of a host's atom with one or two known bonds changed, r²SCAN's mean miss was 0.63 eV, or 56% of the measured shifts' mean size (59% in HSE06 and 52% in PBEsol). Of the 34 that were measured at 0.3 eV or more, it gave 33 the right sign and 1 almost no shift, but it gave the smaller shift of Si–H in silicon the wrong sign. All are lines of O, C, Si, Ge or As, so no metal's line was checked, and none was measured at a lone defect in a bulk crystal. They are of the same bond at a surface, at an interface or in a film, where its strain, screening and charge differ. Our shift was too large in 13 of the 14 where our defect was charged (mostly O–H), and too small in 15 of the 22 where it was neutral. On 6 shifts between two forms of a guest, mostly in heavily doped or implanted samples, r²SCAN's mean miss was 2.55 eV (89%), with every sign right. Most of that miss is from two shifts in SiO₂ between forms of opposite charge, which it made about 2.5 times too large.", "known_error": "In our tests in r²SCAN, a cell about twice as large moved 35 shifts at 16 charged defects by a mean 0.02 eV (1.5% of their mean size) and at most 0.08, and 12 shifts at 6 neutral ones by a mean 0.04 eV (6%) and at most 0.15, at a deep defect in silicon. A cutoff of 600 eV with harder PAW files for the light elements moved 20 shifts by a mean 0.01 eV (0.7%). Like atoms' core levels in the perfect cells differ by up to 0.04 eV, and mostly by under 0.01, so a shift of under 0.1 eV means little. Searching 61 defects again, with three times the random moves, found a lower state at 7 of their 183 stable charges (4%).", "notes": ["In our tests on a few gas molecules, the frozen core of this PAW file for Al put two Al 2p shifts a mean 0.15 eV (12%) off all-electron ΔSCF's in PySCF."], "lines": [{"line": "Al 2p", "atom": "Al1", "which": "the defect's own Al", "neighbours_in_r²SCAN": "4 O at 1.73 to 1.77 Å", "Bader_charge_in_r²SCAN_e": 2.5, "against": "the line of Al_Si(-1) in the same crystal", "shift_eV": {"r²SCAN": 0.45, "HSE06": 0.45, "PBEsol": 0.43}, "agreement_between_methods": "The three methods agree on the sign. They span 0.02 eV, or 5% of their mean size.", "parts_in_r²SCAN_eV": {"initial_state": 0.45, "screening": 0.0}, "alignment_and_images_included_in_r²SCAN_eV": -0.03, "reference_sites_in_r²SCAN": [{"neighbours": "4 O at 1.73 Å", "Bader_charge_e": 2.49}]}, {"line": "C 1s", "atom": "C2", "which": "the defect's own C", "neighbours_in_r²SCAN": "4 O at 1.32 to 1.43 Å", "Bader_charge_in_r²SCAN_e": 2.3, "against": "the line of C_Si(0) in the same crystal", "shift_eV": {"r²SCAN": -1.45, "HSE06": -1.45, "PBEsol": -1.42}, "agreement_between_methods": "The three methods agree on the sign. They span 0.03 eV, or 2% of their mean size.", "parts_in_r²SCAN_eV": {"initial_state": -1.46, "screening": 0.01}, "alignment_and_images_included_in_r²SCAN_eV": -0.73, "reference_sites_in_r²SCAN": [{"neighbours": "4 O at 1.39 to 1.40 Å", "Bader_charge_e": 2.32}]}, {"line": "O 1s", "atom": "O3", "which": "the O whose bonds the defect changes most, or one of several such, which is on or near a site of its own, 1.3 Å from the nearest part of the defect", "neighbours_in_r²SCAN": "1 C at 1.32 Å and 1 Al at 1.77 Å", "Bader_charge_in_r²SCAN_e": -1.39, "against": "the line of O in the perfect crystal", "shift_eV": {"r²SCAN": -1.46, "HSE06": -1.48, "PBEsol": -1.42}, "agreement_between_methods": "The three methods agree on the sign. They span 0.06 eV, or 4% of their mean size.", "parts_in_r²SCAN_eV": {"initial_state": -1.4, "screening": -0.06}, "alignment_and_images_included_in_r²SCAN_eV": -0.79, "reference_sites_in_r²SCAN": [{"neighbours": "2 Si at 1.61 to 1.62 Å", "Bader_charge_e": -1.62}]}], "structure_in_r²SCAN": {"shape": "One Al lies on a 4-fold site of Si, with 4 O at 1.73 to 1.77 Å. One C lies on a 4-fold site of Si, with 4 O at 1.32 to 1.43 Å. Those two atoms are 2.90 Å apart.", "largest_force_eV_per_Å": 0.03, "triplet_above_the_closed_shell_at_this_structure_and_k_point_eV": 6.54, "nearest_and_most_shifted_atoms": {"columns": "atom, x, y and z (Å from the defect's middle), Bader charge (e), and initial-state shift (eV; Al 2p, C 1s, O 1s and Si 2p) from its own site in the perfect crystal, or for one of the defect's own atoms from its reference", "rows": ["Al1 0.688 -0.953 0.850 +2.50 +0.45", "C2 -0.687 0.953 -0.850 +2.30 -1.46", "O3 0.066 0.553 0.163 -1.39 -1.40", "O4 -1.538 -0.063 -1.344 -1.40 -0.59", "O5 -1.543 2.021 -0.467 -1.39 -0.50", "O6 0.102 1.390 -1.957 -1.38 -0.55", "O7 0.761 -2.158 -0.389 -1.61 -2.09", "O8 -0.312 -1.539 2.139 -1.61 -2.16", "O9 2.253 -0.704 1.565 -1.61 -2.05", "Si10 -1.675 3.003 0.832 +3.23 -0.47", "Si11 0.630 2.803 -2.559 +3.23 -0.52", "Si12 -1.662 -1.158 -2.539 +3.23 -0.53", "Si13 1.668 -3.344 -0.895 +3.22 -1.23", "Si14 3.143 -1.266 2.751 +3.22 -1.18", "Si15 -1.742 -1.347 2.772 +3.22 -1.34", "O16 0.754 3.943 -1.417 -1.62 -0.56", "O17 -2.788 -0.816 1.648 -1.62 -1.00"]}, "references": {"Al_Si(-1)": "One Al lies on a 4-fold site of Si, with 4 O at 1.73 Å.", "C_Si(0)": "One C lies on a 4-fold site of Si, with 4 O at 1.39 to 1.40 Å."}, "primitive_cell_Å": ["4.9192 0.0000 0.0000", "-2.4596 4.2602 0.0000", "0.0000 0.0000 5.4160"], "supercell_matrix": [[-2, 1, 0], [-2, -3, 0], [2, 1, 2]], "nearest_image_Å": 13}, "run_times": ["r²SCAN relaxation in VASP, with core levels and a triplet's single point, 2 runs (144 atoms): 675 to 1,631 s each on 16 vCPUs (AMD EPYC).", "r²SCAN relaxation of the perfect cell in VASP, with core levels and Bader charges (144 atoms): 271 s on 16 vCPUs (Intel Xeon).", "r²SCAN relaxation in VASP, with core levels, a triplet's single point and Bader charges (144 atoms): 1,072 s on 16 vCPUs (AMD EPYC).", "r²SCAN single point in VASP, and its Bader charges in critic2, 4 runs (144 atoms): 191 to 237 s each on 16 vCPUs (AMD EPYC).", "r²SCAN single points without a core hole and with each, in VASP, from a semilocal warm-up, 4 runs (144 atoms): 248 to 1,102 s each on 16 vCPUs (AMD EPYC).", "HSE06 single point without a core hole, in VASP, from a semilocal warm-up, 4 runs (144 atoms): 511 to 873 s each on 16 vCPUs (AMD EPYC).", "HSE06 single point with a core hole, in VASP, from a semilocal warm-up, 6 runs (144 atoms): 528 to 1,044 s each on 16 vCPUs (AMD EPYC, Intel Xeon).", "PBEsol single points without a core hole and with each, in VASP, from a semilocal warm-up, 4 runs (144 atoms): 157 to 304 s each on 16 vCPUs (AMD EPYC).", "PBEsol single point without a core hole, in VASP, from a semilocal warm-up (144 atoms): 74 s on 16 vCPUs (Intel Xeon)."]}